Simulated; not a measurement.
{"series": "HfO2 with 2 Si on cation sites, in a cell of 32 formula units, as a (001) film", "what_changes": "the strain", "about": "These values are gathered from the members' own records, and the series may have further members that aren't given here. A pair of members is compared in the methods that have both. The methods disagree on it if two put it in opposite orders, each by more than any stated margin, and it's otherwise too close to tell if one is within that margin. Signs are counted likewise. A percentage is null where the mean size is within the margin. Agreement between methods doesn't show that they're right.", "quantities": [{"quantity": "the monoclinic (P2₁/c) phase's energy over that of the polar phase in the film's named orientation, in meV per formula unit"}, {"quantity": "the tetragonal (P4₂/nmc) phase's energy over that of the polar phase in the film's named orientation, in meV per formula unit"}, {"quantity": "the best-oriented polar phase's energy over that of the polar phase in the film's named orientation, in meV per formula unit"}, {"quantity": "the polar phase's gap, in eV", "methods_and_checks": ["DFT, from structures that the learned potential PET-MAD proposed. Each semilocal functional has its own relaxations, and any other method is a single point on those of r²SCAN+rVV10. A film is a bulk cell, strained from its own composition's stress-free polar phase. The gap counts a defect's level. The nearest checks against measurements follow. The HSE06 gap, against a film of Hf0.5Zr0.5O2: 6% too high on 1 value (mark 10%). This met our marks."], "agreement": {"margin": 0.03, "all methods": {"on_each_pair's_order": {"agree": 6, "disagree": 0}}}}, {"quantity": "the barrier to uniform reversal by the tetragonal structure, in meV per formula unit"}, {"quantity": "the barrier to uniform reversal across the cation planes, in meV per formula unit"}, {"quantity": "the barrier on the lowest free path found, in meV per formula unit"}, {"quantity": "the polarisation that reverses by the tetragonal structure, in μC/cm²", "methods_and_checks": ["DFT, from structures that the learned potential PET-MAD proposed. Each semilocal functional has its own relaxations, and any other method is a single point on those of r²SCAN+rVV10. A film is a bulk cell, strained from its own composition's stress-free polar phase. The nearest checks against measurements follow, for r²SCAN+rVV10. The polarisation by the tetragonal route, against spontaneous ones inferred from Y-doped HfO2 films: 12% off on 3 values (mark 20%). This met our marks. That polarisation, against √3 times the remanent one of (111) HfO2 films with Ce, Y or Zr: 2.1 times as large on 5 values (mark 20%); the changes are 46% off; 2 of 2 go the right way. This missed our marks. A remanent value counts only the part of a film that is polar and switches."]}, {"quantity": "the polarisation that reverses across the cation planes, in μC/cm²", "methods_and_checks": ["DFT, from structures that the learned potential PET-MAD proposed. Each semilocal functional has its own relaxations, and any other method is a single point on those of r²SCAN+rVV10. A film is a bulk cell, strained from its own composition's stress-free polar phase. The nearest checks against measurements follow, for r²SCAN+rVV10. The polarisation by the tetragonal route, against spontaneous ones inferred from Y-doped HfO2 films: 12% off on 3 values (mark 20%). This met our marks. That polarisation, against √3 times the remanent one of (111) HfO2 films with Ce, Y or Zr: 2.1 times as large on 5 values (mark 20%); the changes are 46% off; 2 of 2 go the right way. This missed our marks. A remanent value counts only the part of a film that is polar and switches."]}]}